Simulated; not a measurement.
{"formula": "BaCo3V2O8(OH)2", "space_group": "R-3m", "property": "Bader charges", "method": {"name": "r²SCAN+U (U = 2.3 eV on Co and 1 eV on V), with Bader's analysis of the density", "program": "our DFT code", "known_error": "In our tests on over 100 crystals, our DFT code's and VASP's mean charges of an element differed by 0.01 e in the median, and by about 0.3 e at most, in perchlorates, where our DFT code's match a calculation with all the electrons."}, "notes": ["Sites are numbered by element in the order of the structure's list, and are given only where an element's atoms differ by 0.05 e or more.", "A Bader charge is not an oxidation state: in a salt it's usually smaller, and in an alloy it also counts how the atoms share the space.", "Our own script averages the atoms' charges, and gives any maximum of the density on a bond between two like atoms of a non-metal or metalloid to those atoms.", "The remaining notes are on the crystal's structure and ground state.", "In our tests on oxides, the gap in r²SCAN with a U missed measured ones by 0.5 eV on average, and was about as often too wide as too narrow.", "r²SCAN+U can choose the wrong magnetic order, or give one to a crystal that really has none."], "structure": {"cell": {"a": 5.911, "c": 21.1}, "sites": [["Ba", "3a", 0, 0, 0], ["Co", "9d", 0.5, 0, 0.5], ["V", "6c", 0, 0, 0.4134], ["O", "6c", 0, 0, 0.2126], ["O", "6c", 0, 0, 0.3345], ["O", "18h", 0.162, 0.838, 0.5612], ["H", "6c", 0, 0, 0.2596]], "relaxed_in": "r²SCAN+U (U = 2.3 eV on Co and 1 eV on V)", "starting_structure": "a measured one from the Crystallography Open Database"}, "values": {"mean_charges_e": {"Ba": 1.7, "Co": 1.44, "V": 2.27, "O": -1.18, "H": 0.65}, "charges_of_unlike_sites_e": {"O1": -1.31, "O2": -1.07, "O3": -1.18}, "mean_basin_volumes_Å3": {"Ba": 25.6, "Co": 8.9, "V": 7.5, "O": 14.3, "H": 1.4}}, "ground_state": {"method": "r²SCAN+U", "program": "our DFT code", "energy_above_hull_meV_per_atom": 0, "magnetic_order": "antiferromagnetic"}, "run_times": {"this_property": ["Our DFT code, r²SCAN+U single point with Bader charges (36 atoms, 100 k-points, spin-polarised): 5.9 min on 16 vCPUs (AMD EPYC)."]}}